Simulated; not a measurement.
{"formula": "YMgZr2Ir4", "space_group": "R-3m", "property": "electric field gradients and quadrupole couplings", "method": {"name": "r²SCAN", "program": "dft", "known_error": "These runs use the DFT code's usual PAW data, as the ground state did."}, "notes": ["The gradients are for atoms at rest. Vzz is the tensor's principal value of largest size. A coupling is the size of eQVzz/h, for the isotope's tabulated quadrupole moment Q (Stone, IAEA, INDC(NDS)-0833, 2021). A site's number counts its element's sites in the structure's order.", "Spin–orbit coupling is left out, which can move the gradients at and beside Ir. In our tests it moved some heavy elements' by next to nothing, and Bi's in Bi₂Se₃ by over half.", "The gradients are those of the magnetic state, whose order, uneven filling of the orbitals or slight distortion can give a site a gradient or an asymmetry that the structure's symmetry forbids. Where it makes a site's atoms differ, the largest is given. An NQR line leaves out the hyperfine field of that order, which would split it.", "The remaining notes are on the crystal's structure and ground state.", "The magnetic orders were compared without spin–orbit coupling, which is strong on Ir, and can change which is lowest."], "caution": "Some of these results are doubtful; see the notes after them.", "structure": {"cell": {"a": 4.623, "c": 22.914}, "sites": [["Y", "3a", 0, 0, 0], ["Mg", "3b", 0, 0, 0.5], ["Zr", "6c", 0, 0, 0.2449], ["Ir", "6c", 0, 0, 0.1258], ["Ir", "6c", 0, 0, 0.3779]], "relaxed_in": "r²SCAN", "starting_structure": "a calculated one from the Alexandria database"}, "values": {"sites": {"Y": {"Vzz_1e21_V_per_m2": 0.35, "asymmetry": 0.0}, "Mg": {"Vzz_1e21_V_per_m2": -0.22, "asymmetry": 0.0, "isotope": "25Mg", "quadrupole_coupling_size_MHz": 1.05, "highest_NQR_line_MHz": 0.315}, "Zr": {"Vzz_1e21_V_per_m2": 1.57, "asymmetry": 0.0, "isotope": "91Zr", "quadrupole_coupling_size_MHz": 6.7, "highest_NQR_line_MHz": 2.01}, "Ir1": {"Vzz_1e21_V_per_m2": 7.21, "asymmetry": 0.0, "Vzz_axis": "along c (along its bonds to Y and Zr)", "isotope": "191Ir", "quadrupole_coupling_size_MHz": 142, "highest_NQR_line_MHz": 71.1}, "Ir2": {"Vzz_1e21_V_per_m2": -6.48, "asymmetry": 0.0, "Vzz_axis": "along c (along its bonds to Mg and Zr)", "isotope": "191Ir", "quadrupole_coupling_size_MHz": 128, "highest_NQR_line_MHz": 63.9}}}, "ground_state": {"method": "r²SCAN", "program": "dft", "energy_above_hull_meV_per_atom": 79, "magnetic_order": "ferromagnetic"}, "notes_on_the_results": {"notes": ["By Löwdin's projections in the DFT code, Ir1's d orbitals hold 8.17 electrons, and dxy + dx²−y² − (dxz + dyz)/2 − dz² is +0.05, with z along the axis of Vzz; Ir2's d orbitals hold 8.11 electrons, and dxy + dx²−y² − (dxz + dyz)/2 − dz² is −0.04, with z along the axis of Vzz. These counts move charge from anions to cations, so they compare only between sites with like neighbours, and to about 0.03 electron. A positive imbalance makes Vzz more positive, but uneven p orbitals, which aren't counted, often outweigh it.", "The gradient at Ir1 and Ir2 is less sure than the known error says.", "At Y, Mg and Zr, a coarser mesh of k-points may change the gradient by up to a quarter, or by 0.04 × 10²¹ V/m² where it is small.", "The remaining notes are on the crystal's structure and ground state.", "DFT often gives a metal weak moments that the real one lacks, so this one's may not be real.", "Spin–orbit coupling takes the ground state's density of states at the Fermi level from 0.39 to 0.51 per eV per atom."]}, "run_times": {"this_property": ["r²SCAN single point with electric field gradients (8 atoms, 2,916 k-points, spin-polarised): 1.7 min on 16 vCPUs (Intel Xeon).", "r²SCAN single point with electric field gradients on a coarser k-mesh as a check (8 atoms, 1,372 k-points, spin-polarised): 3.5 min on 4 vCPUs (Intel Xeon).", "r²SCAN single point (8 atoms, 784 k-points, spin-polarised): 24 s on 16 vCPUs (Intel Xeon).", "Together these used 48 vCPU-minutes."]}}